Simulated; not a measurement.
{"formula": "Ti2GeN", "space_group": "P6_3/mmc", "property": "Bader charges", "method": {"name": "r²SCAN, with Bader's analysis of the density", "program": "our DFT code", "known_error": "In our tests on over 100 crystals, our DFT code's and VASP's mean charges of an element differed by 0.01 e in the median, and by about 0.3 e at most, in perchlorates, where our DFT code's match a calculation with all the electrons."}, "notes": ["A Bader charge is not an oxidation state: in a salt it's usually smaller, and in an alloy it also counts how the atoms share the space.", "Our own script averages the atoms' charges, and gives any maximum of the density on a bond between two like atoms of a non-metal or metalloid to those atoms.", "Electrons between the atoms, as in an electride, count as an atom's unless the density has a maximum there."], "values": {"mean_charges_e": {"Ti": 1.49, "Ge": -1.08, "N": -1.9}, "mean_basin_volumes_Å3": {"Ti": 9.4, "Ge": 20.8, "N": 11.5}}, "structure": {"cell": {"a": 3.025, "c": 12.86}, "sites": [["Ti", "4f", "1/3", "2/3", 0.5895], ["Ge", "2c", "1/3", "2/3", 0.25], ["N", "2a", 0, 0, 0]], "relaxed_in": "r²SCAN", "starting_structure": "a calculated one from the Alexandria database"}, "ground_state": {"method": "r²SCAN", "program": "our DFT code", "energy_above_hull_meV_per_atom": 24, "magnetic_order": "none"}, "run_times": {"this_property": ["Our DFT code, r²SCAN single point with Bader charges (8 atoms, 1,024 k-points): 12 s on 4 vCPUs (AMD EPYC)."]}}